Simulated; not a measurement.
{"material": "amorphous SiO₂/largely crystalline HfO₂ with an oxide layer of 75% Al and 25% Li", "family": "dipole layers between amorphous silica and largely crystalline hafnia", "design": {"dopant": "Al", "codopant": "Li", "share": 25}, "added_cations_1e14_per_cm2": {"Al": 5.44, "Li": 1.81}, "method": "Learned potentials made this structure. NEP89 quenched the two films, and PET-MAD relaxed them, and then, with every mass set to 25 u, melted the middle of the stack at 5000 K, held it at 3200 K for 4.5 ps, cooled it to 1400 K in 9 ps and then to 100 K, and relaxed it. r²SCAN at 500 eV (PAW, Γ point, dipole correction) then relaxed it for up to 12 steps, towards 0.12 eV/Å. Atoms tagged 0 stayed where the potentials put them, and those tagged 2 moved as one body. The undoped stacks' and crystalline oxides' values were calculated beforehand in the DFT code, with the same PAW files. A threshold shift is the vacuum step of a blank, which is the same stack with a layer of HfO₂, less this stack's.", "check_against_measurements": "This method missed its check: for six elements, differences between mean shifts were 0.32 V off, where 0.25 was allowed and predicting no change gives 0.44. That supports a large change's direction, and not its size. The other quantities are unchecked. Measured with Al alone, in other stacks: +40 mV for each 10¹⁴/cm² (Suarez-Segovia et al., IEEE Electron Device Letters), and +0.12 V for 0.56 nm of its oxide (Zheng et al., IEEE Transactions on Electron Devices, 2022). No measured shift was compared for Li.", "limits": "There is no silicon channel, gate metal or fixed charge, and the layer was put at the interface by hand. The potentials have no explicit long-range electrostatics. PET-MAD's energies favour large dipoles more than r²SCAN's do, so it probably exaggerates differences between layers. The slab's free faces can set its gap. The melt's height is fixed by an assumed volume for each oxide, which the added thickness mostly repeats.", "note": "This is one small glass. Its step scatters from glass to glass by 0.6 to 1.2 V, depending on the layer, so only the mean of many is a prediction. A state's shares are as the DFT code divides it among the atoms, and another division would give other shares.", "zero_of_the_shifts": "The blank only adds HfO₂ to HfO₂, which should shift nothing, yet its vacuum step lies 0.26 ± 0.05 V from that of the stack with no layer, for an unknown cause. So the zero of these shifts is unsure by about that much, and those from the blank were mostly more negative than the measured ones.", "threshold_shift_of_all_cells_V": {"mean": -0.305, "standard_error": 0.081, "cells": 128, "mean_from_the_stack_with_no_layer": -0.041}, "r2SCAN": {"vacuum_step_hafnia_less_silica_eV": -1.456, "slab_gap_eV": 4.316, "highest_filled_state_shares": {"O": 0.93, "Si": 0.01, "Hf": 0.01, "Al": 0.05, "Li": 0.0}, "lowest_empty_state_shares": {"O": 0.39, "Si": 0.0, "Hf": 0.61, "Al": 0.0, "Li": 0.0}, "threshold_shift_V": 0.722, "largest_force_left_eV_per_angstrom": 0.103, "dopants": {"Al": {"effective_coordination_number": 3.72, "oxygen_bond_angstrom": 1.742, "share_of_its_oxygens_on_Si": 0.47, "share_of_its_oxygens_on_Hf": 0.47}, "Li": {"effective_coordination_number": 3.35, "oxygen_bond_angstrom": 2.025, "share_of_its_oxygens_on_Si": 0.57, "share_of_its_oxygens_on_Hf": 0.57}}, "Si_O_Si_bridges": 43, "oxygens_on_one_Si": 10, "O_O_bonds": 0}, "structure_from_the_learned_potentials": {"cell_angstrom": [10.5, 10.5, 28.0], "elements": "O O Si O O O O O O O Si O O O Si Si O O Si Si O O Si Si O O Si O Si Si O Si Si Si Si Si O Si Si O Si O Si O O O O O Si O O O O O O Si O O O O O O O Si O O Si O O O O O O Hf Hf Hf O O O Hf O O O O O Hf O O O Hf Hf Hf O O O Hf O O O O O Hf O O O O O O O Hf O O O O Hf O Hf O O Hf Hf O O O Hf O O O O O Hf O Hf Hf Hf Hf O Hf O O O Hf O Hf O O Al Li Al O O Li Al Al O O Al O O O Al O", "tags": "101000101101001011110110100000111000111111111010111100001000001000010111221122212111221111121222212112122121221211111212211122222221111211122221111111111111111111", "positions_angstrom": [[8.673, 8.798, 10.06], [10.096, 2.97, 6.082], [1.504, 9.879, 11.406], [10.276, 7.886, 8.205], [8.275, 9.634, 7.562], [0.673, 5.413, 7.323], [8.228, 4.718, 10.416], [6.567, 9.819, 5.417], [0.989, 6.118, 9.731], [1.514, 0.657, 12.423], [7.968, 6.648, 6.431], [4.45, 4.936, 12.902], [10.433, 0.871, 7.626], [6.603, 4.826, 8.423], [5.491, 6.095, 12.359], [10.237, 1.318, 6.072], [5.593, 3.139, 14.426], [8.291, 2.366, 13.055], [8.053, 1.359, 11.779], [2.122, 5.407, 10.662], [8.426, 7.992, 5.575], [3.624, 1.742, 10.893], [4.117, 3.805, 14.037], [3.906, 7.888, 7.981], [4.936, 7.641, 12.212], [9.047, 0.356, 5.447], [1.273, 0.52, 8.457], [5.052, 3.951, 6.601], [8.095, 9.594, 5.949], [8.754, 8.41, 8.513], [5.998, 3.387, 10.637], [3.874, 7.988, 11.023], [3.061, 2.605, 9.652], [2.573, 0.771, 5.917], [4.541, 2.48, 7.052], [5.128, 10.182, 6.082], [3.173, 6.566, 10.857], [1.93, 1.594, 13.695], [9.194, 8.998, 11.602], [8.487, 7.989, 12.564], [6.655, 4.71, 10.035], [2.928, 9.162, 11.597], [0.416, 4.132, 12.65], [2.8, 4.166, 9.888], [10.123, 5.148, 13.577], [2.347, 10.496, 7.353], [6.771, 5.929, 13.339], [4.578, 6.407, 7.832], [9.229, 3.502, 10.067], [10.384, 3.604, 11.212], [5.919, 5.906, 10.797], [8.531, 2.065, 10.371], [7.896, 7.128, 8.0], [5.435, 1.147, 6.764], [3.135, 2.264, 6.256], [9.962, 4.317, 7.044], [8.955, 0.052, 12.009], [4.354, 2.448, 8.658], [2.32, 7.533, 7.742], [6.473, 6.124, 6.074], [8.878, 5.3, 6.321], [1.109, 0.936, 5.237], [4.239, 8.441, 9.489], [0.96, 6.769, 8.217], [9.624, 3.639, 8.491], [4.681, 8.892, 6.967], [5.628, 5.337, 7.224], [1.746, 1.992, 8.983], [3.78, 10.468, 5.158], [0.318, 8.846, 11.777], [3.204, 2.561, 13.429], [1.212, 10.157, 9.808], [5.653, 5.732, 20.832], [6.908, 2.23, 22.413], [8.494, 3.919, 17.508], [5.838, 2.182, 18.738], [8.376, 5.734, 21.018], [5.654, 2.231, 20.831], [5.616, 0.481, 22.788], [3.279, 7.474, 17.644], [5.614, 7.487, 22.787], [6.335, 8.438, 14.485], [9.753, 2.273, 17.437], [8.674, 6.994, 15.236], [0.361, 3.983, 22.779], [9.492, 7.482, 21.306], [9.945, 5.561, 16.946], [9.726, 7.405, 19.008], [4.502, 3.963, 19.163], [3.102, 0.623, 17.03], [8.653, 0.489, 17.353], [6.91, 9.229, 22.413], [3.364, 4.299, 15.345], [3.128, 2.233, 21.027], [5.656, 9.228, 20.829], [9.491, 3.982, 21.305], [0.362, 0.482, 22.78], [7.433, 5.693, 17.271], [8.378, 9.232, 21.019], [1.78, 4.07, 18.921], [7.3, 9.322, 16.938], [4.24, 7.485, 21.317], [4.517, 7.541, 19.253], [8.057, 7.481, 22.836], [2.803, 3.983, 22.839], [2.206, 9.208, 17.078], [5.615, 3.985, 22.788], [4.597, 5.824, 17.32], [8.055, 3.982, 22.831], [1.653, 9.231, 22.413], [9.734, 4.124, 19.162], [0.361, 7.482, 22.78], [4.787, 8.808, 17.061], [7.079, 0.51, 18.842], [5.968, 5.712, 18.733], [0.569, 2.726, 13.687], [0.757, 2.288, 18.736], [0.404, 5.726, 20.823], [7.02, 3.846, 18.912], [1.654, 5.73, 22.412], [6.91, 5.732, 22.413], [7.039, 7.567, 18.829], [1.808, 0.509, 18.726], [4.488, 0.456, 18.94], [9.491, 0.483, 21.307], [3.126, 9.235, 21.027], [2.802, 0.483, 22.842], [3.126, 5.734, 21.026], [0.401, 2.23, 20.825], [8.057, 0.481, 22.834], [4.242, 0.483, 21.318], [9.788, 0.39, 19.143], [8.486, 7.496, 17.337], [0.712, 9.273, 18.678], [5.924, 9.275, 18.735], [4.242, 3.985, 21.316], [8.766, 3.814, 15.346], [3.25, 4.156, 17.374], [1.783, 7.538, 19.047], [0.403, 9.228, 20.825], [8.374, 2.232, 21.019], [1.655, 2.232, 22.411], [2.8, 7.483, 22.84], [0.653, 5.767, 18.674], [9.875, 9.242, 17.119], [6.502, 0.9, 11.659], [9.521, 5.446, 15.175], [7.187, 4.005, 13.683], [9.317, 2.305, 14.494], [1.747, 4.896, 12.166], [2.023, 0.735, 15.062], [0.321, 10.126, 15.443], [5.743, 2.051, 15.77], [5.871, 9.364, 15.768], [2.074, 5.895, 17.167], [2.106, 2.368, 17.151], [7.561, 7.43, 13.889], [5.099, 0.436, 15.659], [4.604, 2.451, 17.086], [9.276, 0.813, 15.374], [5.324, 1.888, 10.962], [7.158, 2.16, 16.867]]}, "structure_after_r2SCAN": {"cell_angstrom": [10.5, 10.5, 28.0], "elements": "O O Si O O O O O O O Si O O O Si Si O O Si Si O O Si Si O O Si O Si Si O Si Si Si Si Si O Si Si O Si O Si O O O O O Si O O O O O O Si O O O O O O O Si O O Si O O O O O O Hf Hf Hf O O O Hf O O O O O Hf O O O Hf Hf Hf O O O Hf O O O O O Hf O O O O O O O Hf O O O O Hf O Hf O O Hf Hf O O O Hf O O O O O Hf O Hf Hf Hf Hf O Hf O O O Hf O Hf O O Al Li Al O O Li Al Al O O Al O O O Al O", "tags": "101000101101001011110110100000111000111111111010111100001000001000010111221122212111221111121222212112122121221211111212211122222221111211122221111111111111111111", "positions_angstrom": [[8.676, 8.892, 10.023], [10.096, 2.97, 6.082], [1.413, 9.942, 11.384], [10.276, 7.886, 8.205], [8.275, 9.634, 7.562], [0.673, 5.413, 7.323], [8.212, 4.751, 10.419], [6.567, 9.819, 5.417], [0.945, 6.12, 9.723], [1.384, 0.796, 12.293], [7.968, 6.648, 6.431], [4.306, 5.082, 12.685], [10.433, 0.871, 7.626], [6.603, 4.826, 8.423], [5.402, 6.205, 12.23], [10.237, 1.318, 6.072], [5.421, 3.31, 14.187], [8.172, 2.5, 12.915], [7.993, 1.414, 11.703], [2.112, 5.451, 10.626], [8.426, 7.992, 5.575], [3.613, 1.775, 10.888], [3.95, 3.977, 13.827], [3.906, 7.888, 7.981], [4.878, 7.751, 12.112], [9.047, 0.356, 5.447], [1.273, 0.52, 8.457], [5.052, 3.951, 6.601], [8.095, 9.594, 5.949], [8.754, 8.41, 8.513], [5.958, 3.48, 10.691], [3.787, 8.091, 10.967], [3.052, 2.627, 9.643], [2.573, 0.771, 5.917], [4.541, 2.48, 7.052], [5.128, 10.182, 6.082], [3.135, 6.649, 10.746], [1.771, 1.751, 13.554], [9.138, 9.086, 11.571], [8.346, 8.059, 12.436], [6.643, 4.764, 10.03], [2.841, 9.234, 11.591], [0.332, 4.274, 12.56], [2.794, 4.193, 9.883], [9.996, 5.326, 13.4], [2.347, 10.496, 7.353], [6.628, 6.05, 13.272], [4.578, 6.407, 7.832], [9.196, 3.529, 10.04], [10.38, 3.645, 11.142], [5.914, 6.015, 10.701], [8.495, 2.092, 10.296], [7.896, 7.128, 8.0], [5.435, 1.147, 6.764], [3.135, 2.264, 6.256], [9.962, 4.317, 7.044], [8.92, 0.137, 11.998], [4.354, 2.448, 8.658], [2.32, 7.533, 7.742], [6.473, 6.124, 6.074], [8.878, 5.3, 6.321], [1.109, 0.936, 5.237], [4.2, 8.537, 9.454], [0.96, 6.769, 8.217], [9.624, 3.639, 8.491], [4.681, 8.892, 6.967], [5.628, 5.337, 7.224], [1.744, 1.992, 8.985], [3.78, 10.468, 5.158], [0.249, 8.909, 11.815], [3.03, 2.719, 13.274], [1.145, 10.14, 9.782], [5.419, 5.99, 20.568], [6.674, 2.488, 22.149], [8.284, 4.163, 17.277], [5.632, 2.433, 18.489], [8.142, 5.992, 20.754], [5.42, 2.488, 20.567], [5.382, 0.739, 22.524], [3.05, 7.714, 17.388], [5.38, 7.744, 22.523], [6.177, 8.655, 14.28], [9.55, 2.522, 17.181], [8.513, 7.213, 15.056], [0.127, 4.24, 22.515], [9.259, 7.74, 21.042], [9.75, 5.754, 16.718], [9.505, 7.644, 18.766], [4.281, 4.219, 18.902], [2.898, 0.851, 16.83], [8.447, 0.722, 17.123], [6.676, 9.486, 22.149], [3.193, 4.524, 15.107], [2.895, 2.491, 20.763], [5.423, 9.485, 20.565], [9.257, 4.24, 21.041], [0.128, 0.739, 22.516], [7.226, 5.938, 17.038], [8.144, 9.489, 20.755], [1.569, 4.319, 18.676], [7.08, 9.579, 16.704], [4.006, 7.743, 21.053], [4.288, 7.798, 18.992], [7.824, 7.738, 22.572], [2.569, 4.24, 22.575], [1.981, 9.444, 16.856], [5.381, 4.242, 22.524], [4.391, 6.076, 17.059], [7.822, 4.24, 22.567], [1.419, 9.489, 22.149], [9.517, 4.366, 18.918], [0.127, 7.74, 22.516], [4.572, 9.036, 16.804], [6.852, 0.758, 18.61], [5.749, 5.964, 18.472], [0.433, 2.883, 13.605], [0.545, 2.542, 18.482], [0.17, 5.984, 20.559], [6.801, 4.09, 18.663], [1.42, 5.988, 22.148], [6.676, 5.99, 22.148], [6.814, 7.823, 18.579], [1.583, 0.755, 18.494], [4.259, 0.705, 18.68], [9.258, 0.741, 21.043], [2.892, 9.492, 20.763], [2.568, 0.741, 22.578], [2.893, 5.992, 20.762], [0.167, 2.488, 20.561], [7.824, 0.739, 22.57], [4.008, 0.741, 21.054], [9.57, 0.637, 18.887], [8.268, 7.752, 17.111], [0.501, 9.508, 18.433], [5.696, 9.525, 18.481], [4.009, 4.242, 21.052], [8.567, 4.036, 15.121], [3.042, 4.401, 17.13], [1.566, 7.771, 18.802], [0.169, 9.485, 20.561], [8.14, 2.489, 20.755], [1.421, 2.49, 22.147], [2.567, 7.74, 22.576], [0.443, 6.005, 18.425], [9.661, 9.459, 16.884], [6.463, 0.913, 11.556], [9.343, 5.662, 14.962], [7.062, 4.14, 13.518], [9.171, 2.504, 14.358], [1.696, 5.003, 12.132], [1.85, 0.892, 14.909], [0.124, 10.266, 15.243], [5.55, 2.255, 15.546], [5.658, 9.598, 15.526], [1.86, 6.13, 16.91], [1.913, 2.609, 16.919], [7.372, 7.597, 13.742], [4.889, 0.66, 15.43], [4.415, 2.704, 16.836], [9.116, 0.992, 15.182], [5.3, 1.957, 10.939], [6.968, 2.384, 16.624]]}, "run_times": ["melt and quench of 2 cells with the learned potential PET-MAD, 64 runs (162 atoms): 2,732 to 5,122 s each on 4 vCPUs (AMD EPYC, Intel Xeon).", "r²SCAN relaxation, 128 runs (162 atoms): 128 to 1,038 s each on 16 vCPUs (AMD EPYC, Intel Xeon).", "HSE06 single point, 4 runs (162 atoms): 562 to 957 s each on 16 vCPUs (AMD EPYC, Intel Xeon)."]}